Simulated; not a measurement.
{"formula": "Sr2Pd4GaAs3", "space_group": "P-4m2", "property": "plasma frequency and Fermi velocity", "method": {"name": "r²SCAN", "program": "The DFT code and BoltzTraP2 26.3.1", "known_error": "In our tests on 28 metals, its plasma frequencies missed the measured ones by 13% in the median and were mostly too high, most of all in the magnets Fe and FeSn, at 1.7 and 2.6 times the measured."}, "notes": ["BoltzTraP2 interpolated the bands from 1672 irreducible k-points. The sums over the Fermi surface are at 300 K, without spin–orbit coupling. The plasma frequency is Drude's, unscreened. All electrons are taken to have one mean free path λ, which isn't calculated. Correlations that make electrons heavier are left out."], "structure": {"cell": {"a": 4.374, "c": 10.352}, "sites": [["Sr", "2g", 0, 0.5, 0.2467], ["Pd", "1a", 0, 0, 0], ["Pd", "1b", 0.5, 0.5, 0], ["Pd", "2g", 0, 0.5, 0.6262], ["Ga", "1c", 0.5, 0.5, 0.5], ["As", "1d", 0, 0, 0.5], ["As", "2g", 0, 0.5, 0.8692]], "relaxed_in": "r²SCAN", "starting_structure": "a calculated one from the Alexandria database"}, "values": {"plasma_frequency_eV": 4.29, "rms_fermi_velocity_1e5_m_per_s": 4.9, "resistivity_times_mean_free_path_1e-16_ohm_m2": 13.9, "lowest_plasma_frequency_eV": 3.2, "highest_plasma_frequency_eV": 4.75, "resistivity_times_mean_free_path_along_best_axis_1e-16_ohm_m2": 11.4, "resistivity_times_mean_free_path_along_worst_axis_1e-16_ohm_m2": 24.1}, "ground_state": {"method": "r²SCAN", "program": "dft", "energy_above_hull_meV_per_atom": 66, "magnetic_order": "none"}, "notes_on_the_results": {"notes": ["The plasma frequency is 4.75 eV in the ab plane and 3.20 along c, with a root mean square of 4.29. On their own k-mesh, these sums have 0.58 states per eV and atom at the Fermi level.", "The resistivity times λ is 11.4 × 10⁻¹⁶ Ω m² in the ab plane and 24.1 along c, with a harmonic mean of 13.9."]}, "run_times": {"this_property": ["r²SCAN single point with band energies (10 atoms, 256 k-points, bands at 50 k-points): 29 s on 4 vCPUs (AMD EPYC).", "r²SCAN single point with band energies, 9 runs (10 atoms, 256 k-points): from 19 s (bands at 115 k-points) to 39 s (bands at 320 k-points) on 16 vCPUs (AMD EPYC), summing to 4.8 min.", "BoltzTraP2, band interpolation and Boltzmann transport, 5 runs (10 atoms, 6 bands): from 5 s (50 irreducible k-points) to 24 s (1,672 irreducible k-points) on 4 vCPUs (AMD EPYC), summing to 51 s.", "Together these used 82 vCPU-minutes."]}}